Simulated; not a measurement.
{"fragment": "H2", "formula": "H2", "covered_by": "O*, 10 in the cell, or 9.7 a nm²", "face": "Ir(111)", "about": "Part of a network of reactions for the thermal atomic layer deposition of Ir on itself. The slab was cut from the crystal at rev-vdW-DF2's lattice (a = 3.859 Å), and is 11.1 Å thick, with its lowest 67% of atoms held. In rev-vdW-DF2's tests of this slab with Cl, CO and an adatom, a finer k-mesh than the energies' moved an energy of adsorption by up to 0.02 eV (1.0%), a wider cell (where the site was the same) by 0.05 eV (2.3%), and more held layers by 0.06 eV (2.9%), where the percentages are of those energies' mean size.", "method": "Plane-wave PAW DFT in our DFT code. rev-vdW-DF2 made the structures and vibrations, from starts that learned potentials proposed, and r²SCAN+rVV10, optB88-vdW and RPBE are single points on those structures. optB88-vdW is close kin to rev-vdW-DF2, so their agreement shows little. RPBE has no dispersion, so it binds large fragments too weakly, to the slab and to each other. A star marks what is adsorbed. Energies are electronic, with no zero-point energy unless they say so. PET-MAD ran with D3 dispersion. The slab is Ir96, with its lowest 64 atoms held, in a cell of 1.03 nm² by 27.5 Å, with a dipole correction. Its k-mesh is 2×2 shifted for structures and 3×3 shifted for energies, which are extrapolated from a Gaussian smearing of 0.2 eV. Each energy had a search for lower electronic states. rev-vdW-DF2's also tested for a magnet, and the other methods have spin only where it found one. In a bond or a structure the slab's atoms are marked (s) and the layer's (l), and z is from the slab's highest atom under the layer alone. Atoms count as bonded within 1.22 times the sum of their covalent radii plus 0.1 Å, and hollows of different stacking aren't told apart. Wavenumbers are with the slab held still, so by the reduced mass the stretch of a bond to one of its atoms is too low, by up to about half where that atom is much the lighter. The layer is held still too, so the stretch of a heavy atom's bond to one of its light atoms can be several times too low. The layer's copies are spectators, and whatever the equation names is added to them. Every structure has that same count, which stay whole on the slab but are arranged anew, and its energy is taken against the layer alone, as its own search arranged it, which needn't be the lowest way. What is added can squeeze the spectators into the rest of a small cell, which can cost more than on a wide face at this coverage. Only a metal atom that is added, bare or in a complex, may bond to spectators, and not if one of its ligands is their like. Any other bond to one counts as another species, and so as another step. Whether such a layer would form, or last at a process's temperature, isn't tested here.", "the_layer_alone_in_rev-vdW-DF2": {"copies_by_their_bonds": {"O to 3 Ir": 10}}, "known_errors": ["Against 9 binding energies of H, O and small molecules on Ru, Rh and Ir, derived from measurements, the mean absolute error was 0.33 eV (29% of the mean size) in rev-vdW-DF2, 0.49 (43%) in r²SCAN+rVV10, 0.33 (29%) in optB88-vdW and 0.29 (25%) in RPBE. In rev-vdW-DF2, all of them were too strong. RPBE's error is mostly that of NH₃ and two alkanes, which it binds too weakly or not at all. In rev-vdW-DF2, 7 differences between them of over 0.2 eV (0.61 on average) were 25% off, and 100% had the right sign. So rev-vdW-DF2 missed our pass mark (0.2 eV and 25%, with differences under 50% off and 85% right in sign). Trends between faces are barely tested. No measured case had a halogen, a precursor or a large ligand, or was on Mo or a compound.", "That check is of clean faces. Among spectators only two values were checked, water's binding among O on Ru and CO's barrier to burning among O on Rh (with 0.44 of a layer, against the measured 0.5), and the mean absolute error was 0.18 eV (20% of the mean size) in rev-vdW-DF2, 0.33 (37%) in r²SCAN+rVV10, 0.18 (21%) in optB88-vdW and 0.27 (30%) in RPBE. These are too few for a pass.", "A lower arrangement may exist. A fragment that is no step's reactant has seldom had such a start.", "Of 161 random states and tops on covered faces, a search twice as long from another seed found one lower by over 0.1 eV for 29 (18%), by 1.12 eV at most, and only a higher one for 25. It found one for 1 of the 2 that had none.", "In 14 random cases with no spin in the narrower cells, VASP's r²SCAN+rVV10 gave the saddles' heights over their two ends within 0.008 eV of this program's on average (1.0% of their mean size), and 0.04 eV at worst."], "search": "The learned potential PET-MAD relaxed 56 starts, and then 32 changes to the lowest. The starts brought the free molecule down onto the layer or into a hole in it, or took its poses from the clean face, so a lower form may lie behind a barrier. Some were set aside, as it left the surface (5 starts). Another learned potential relaxed the lowest again. DFT relaxed 6 of the proposed structures.", "reaction": "H2(g) → H2*", "its_energy_eV": {"covered": {"rev-vdW-DF2": -0.07, "r²SCAN+rVV10": -0.08, "optB88-vdW": -0.1, "RPBE": 0.02, "range": "0.12 eV, of values near zero (0.03 eV without RPBE)", "signs": "too near zero to tell"}, "clean": {"rev-vdW-DF2": -0.05, "r²SCAN+rVV10": -0.06, "optB88-vdW": -0.06, "RPBE": 0.02}}, "rise_from_the_clean_face_eV": {"rev-vdW-DF2": -0.03, "r²SCAN+rVV10": -0.02, "optB88-vdW": -0.04, "RPBE": -0.01, "range": "0.03 eV, of values near zero (0.02 eV without RPBE)", "signs": "too near zero to tell"}, "in_rev-vdW-DF2": {"bonded": "it lies clear of the slab", "bonded_on_the_clean_face": "no bond to the slab", "bonds_to_the_slab_Å": "none, and the nearest contact is 3.58 Å", "own_bonds_Å": {"H1–H2": 0.75}, "bader_charge_e": 0.0, "bader_charges_e": {"H1": 0.0, "H2": 0.0}, "work_function_eV": {"the_layer_alone": 6.36, "with_it": 6.34}, "wavenumbers_cm-1": "71 88 107 165 196 4274", "to_the_nearest_spectators_Å": ["H1–O(l) 3.06", "H2–O(l) 3.15", "H1–O(l) 3.22"], "structure_Å": "H1 0.00 0.00 3.36; H2 -0.63 -0.42 3.38; O(l) 1.02 1.94 1.23; O(l) -2.93 -0.33 1.23; O(l) 2.36 -0.39 1.21"}, "run_times": ["a search for a fragment's layers with the learned potential PET-MAD (114 atoms): 1,346 s on 16 vCPUs (AMD EPYC).", "anneals by molecular dynamics, and relaxations with a learned potential, and not DFT (106 atoms): 139 s on one shared H100.", "relaxations with a learned potential, and not DFT, 2 runs (106 to 108 atoms): 1 s each on one shared H100.", "rev-vdW-DF2 relaxation of a slab in our DFT code, 10 runs (106 to 108 atoms): 68 to 867 s each on 16 vCPUs (AMD EPYC, Intel Xeon).", "rev-vdW-DF2 single point on a slab in our DFT code, with a search for lower electronic states, 3 runs (106 to 108 atoms): 48 to 716 s each on 16 vCPUs (AMD EPYC, Intel Xeon).", "a search for a fragment's poses with the learned potential PET-MAD (98 atoms): 132 s on 16 vCPUs (AMD EPYC).", "a search for a fragment's poses among spectators with the learned potential PET-MAD (108 atoms): 236 s on 16 vCPUs (Intel Xeon).", "r²SCAN+rVV10 single point on a slab in our DFT code, with a search for lower electronic states, 2 runs (106 to 108 atoms): 225 to 315 s each on 16 vCPUs (AMD EPYC, Intel Xeon).", "optB88-vdW single point on a slab in our DFT code, with a search for lower electronic states, 2 runs (106 to 108 atoms): 71 to 106 s each on 16 vCPUs (AMD EPYC, Intel Xeon).", "RPBE single point on a slab in our DFT code, with a search for lower electronic states, 2 runs (106 to 108 atoms): 48 to 88 s each on 16 vCPUs (AMD EPYC).", "rev-vdW-DF2 force constants of an adsorbate by finite differences in our DFT code (108 atoms): 268 s on 16 vCPUs (AMD EPYC)."]}